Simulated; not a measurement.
{"formula": "Sr7W4O19", "space_group": "C2/m", "property": "Seebeck coefficient against doping and temperature", "of": {"carriers": "electrons"}, "method": {"name": "Boltzmann equation at a constant relaxation time, on HSE06's bands with spin–orbit coupling, as our own script fitted them to its levels and r²SCAN's", "program": "The DFT code and BoltzTraP2 26.3.1", "known_error": "In our only tests with gaps over 1 eV in r²SCAN, on three oxides and TiCoSb, whose gaps reach 2.2 eV, it fell short of all 14 measured coefficients, typically by a third."}, "notes": ["BoltzTraP2 interpolated the bands from 96 k-points that symmetry leaves distinct, and misses further points near the edges by about 2 meV.", "Each mass is that of one parabolic band with as many electrons and the same conductivity or Seebeck coefficient.", "While one sign of carrier conducts, the coefficient depends on how the relaxation time changes with energy, and not on its length. The second set of values has scattering in proportion to the density of states, which in doped crystals missed measurements by more, nearly always falling short, and sometimes had the wrong sign.", "The highest power factor is sought among the dopings of 10¹⁷ to 10²¹ per cm³ that give the coefficient the carriers' own sign, and leave the Fermi level within 0.5 eV of the gap.", "Doping only moves the Fermi level in the static crystal's bands, which is crude at 10²¹ per cm³. Phonon drag and polarons are left out, and whether the crystal can be so doped or so heated isn't calculated.", "The remaining notes are on the crystal's structure and ground state.", "In a wide-gap oxide of Ti, V, Nb, Ta, Mo or W, the gap in r²SCAN is typically 0 to 15% below the measured edge of absorption, by our tests."], "caution": "Some of these results are doubtful; see the notes after them.", "values": {"net_doping_per_cm3": [1e+18, 1e+19, 1e+20, 1e+21], "seebeck_coefficient_microvolt_per_K": {"300 K": [-652, -454, -255, -69], "600 K": [-706, -507, -309, -111], "900 K": [-733, -534, -335, -134]}, "seebeck_coefficient_with_scattering_by_density_of_states_microvolt_per_K": {"300 K": [-646, -448, -251, -53], "600 K": [-698, -499, -300, -104], "900 K": [-725, -526, -328, -127]}, "seebeck_coefficient_by_axis_microvolt_per_K": {"best conducting": {"300 K": [-655, -456, -258, -69], "600 K": [-708, -509, -310, -112], "900 K": [-734, -535, -337, -135]}, "second": {"300 K": [-606, -407, -206, -65], "600 K": [-653, -455, -257, -83], "900 K": [-697, -499, -302, -109]}, "third": {"300 K": [-616, -418, -222, -21], "600 K": [-676, -478, -278, -47], "900 K": [-694, -495, -294, -91]}}, "conductivity_over_relaxation_time_1e18_per_ohm_m_s": {"300 K": [0.019, 0.19, 1.9, 17], "600 K": [0.017, 0.17, 1.7, 15], "900 K": [0.015, 0.15, 1.5, 13]}, "conductivity_over_relaxation_time_by_axis_1e18_per_ohm_m_s": {"best conducting": {"300 K": [0.054, 0.54, 5.3, 49], "600 K": [0.049, 0.49, 4.9, 45], "900 K": [0.044, 0.44, 4.4, 39]}, "second": {"300 K": [0.002, 0.02, 0.18, 0.98], "600 K": [0.0012, 0.012, 0.11, 0.79], "900 K": [0.00085, 0.0085, 0.082, 0.63]}, "third": {"300 K": [0.0013, 0.013, 0.12, 0.71], "600 K": [0.0009, 0.009, 0.087, 0.55], "900 K": [0.00068, 0.0067, 0.065, 0.44]}}, "fermi_level_above_the_conduction_band_bottom_eV": {"300 K": [-0.14, -0.08, -0.02, 0.1], "600 K": [-0.32, -0.21, -0.08, 0.08], "900 K": [-0.52, -0.34, -0.16, 0.06]}, "conductivity_mass_in_electron_masses": {"300 K": [1.5, 1.5, 1.5, 1.7], "600 K": [1.6, 1.6, 1.7, 1.8], "900 K": [1.9, 1.9, 1.9, 2.1]}, "seebeck_mass_in_electron_masses": {"300 K": [3.4, 3.4, 3.3, 2.4], "600 K": [2.6, 2.6, 2.5, 2.0], "900 K": [2.1, 2.1, 2.1, 1.7]}, "highest_power_factor_over_relaxation_time_1e10_W_per_m_K2_s": {"300 K": 14, "600 K": 24, "900 K": 27}, "doping_at_that_power_factor_per_cm3": {"300 K": 3e+20, "600 K": 4e+20, "900 K": 5e+20}, "seebeck_coefficient_at_that_power_factor_microvolt_per_K": {"300 K": -176, "600 K": -179, "900 K": -188}, "gap_of_these_bands_eV": 4.19}, "structure": {"cell": {"a": 13.728, "b": 5.597, "c": 10.442, "beta": 98.17}, "sites": [["Sr", "2a", 0, 0, 0], ["Sr", "4i", 0.0829, 0, 0.6615], ["Sr", "4i", 0.2924, 0, 0.9125], ["Sr", "4i", 0.3604, 0, 0.5474], ["W", "4i", 0.1748, 0, 0.2825], ["W", "4i", 0.4638, 0, 0.1808], ["O", "2b", 0, 0.5, 0], ["O", "4i", 0.1007, 0, 0.4277], ["O", "4i", 0.1949, 0, 0.1118], ["O", "4i", 0.4535, 0, 0.3559], ["O", "8j", 0.0713, 0.2598, 0.2149], ["O", "8j", 0.1219, 0.2549, 0.8706], ["O", "8j", 0.2426, 0.2582, 0.6539]], "relaxed_in": "r²SCAN", "starting_structure": "a calculated one from the Materials Project"}, "ground_state": {"method": "r²SCAN", "program": "dft", "energy_above_hull_meV_per_atom": 4, "magnetic_order": "none"}, "notes_on_the_results": {"notes": ["The bands are r²SCAN's, corrected by a fit to HSE06's own levels at 36 k-points. Near the edges the fit misses a point that is left out of it by about 3 meV, on average.", "The bands have a gap of 4.19 eV, against a gap of 3.17 eV in r²SCAN with spin–orbit coupling.", "Within 0.3 eV of their bottom, the conduction bands have minima at the zone-boundary point k = (1, 0, 0) (one valley) and at the zone-boundary point k = (1, 0, −0.5) (one valley, 0.06 eV higher). Here k is in the reciprocal axes of the conventional cell. Valleys with a barrier of under 15 meV between them count as one.", "The values without an axis are for grains of all orientations side by side. In so low a symmetry the axes are the conductivity's principal ones, which are found anew at each doping and temperature. It can conduct under 5% as well along the second and along the third as it does at best, so the coefficient there is of little use."]}, "run_times": {"this_property": ["r²SCAN+SOC single point with band energies, 5 runs (30 atoms, 30 k-points): from 22 s (bands at 6 k-points) to 65 s (bands at 45 k-points) on 16 vCPUs (AMD EPYC), summing to 4.0 min.", "Gaussian-process model of a hybrid's correction to the bands, 3 runs: 1 to 2 s each on 4 vCPUs (AMD EPYC), summing to 5 s.", "HSE06+SOC single point with band energies, 5 runs (30 atoms, 12 k-points, bands at 6 k-points, light settings): 86 to 97 s each on 32 vCPUs (AMD EPYC), summing to 7.6 min.", "BoltzTraP2, band interpolation and Boltzmann transport (30 atoms, 24 bands, 96 irreducible k-points): 7 s on 4 vCPUs (AMD EPYC).", "BoltzTraP2, band interpolation and search for valleys (30 atoms, 24 bands, 96 irreducible k-points): 3 s on 4 vCPUs (AMD EPYC).", "Together these used 5.1 vCPU-hours."]}}